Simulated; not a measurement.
{"formula": "Co2(SO4)3", "space_group": "Pbcn", "property": "band gap", "method": {"name": "HSE06, without phonons or spin–orbit coupling", "program": "dft", "known_error": "In our tests on 44 magnetic insulators of 3d metals, HSE06 missed the measured gap, mostly an edge of absorption, by 0.7 eV on average, and was usually too wide."}, "notes": ["Excitations within a partly filled d shell can absorb light far below this gap.", "The remaining notes are on the crystal's structure and ground state.", "r²SCAN+U can choose the wrong magnetic order, or give one to a crystal that really has none."], "structure": {"cell": {"a": 11.598, "b": 8.446, "c": 8.452}, "sites": [["Co", "8d", 0.1225, 0.2495, 0.047], ["S", "4c", 0, 0.5238, 0.25], ["S", "8d", 0.1491, 0.0916, 0.3877], ["O", "8d", 0.0292, 0.1396, 0.4075], ["O", "8d", 0.0415, 0.3789, 0.88], ["O", "8d", 0.0961, 0.4209, 0.1955], ["O", "8d", 0.1574, 0.0848, 0.8999], ["O", "8d", 0.194, 0.1328, 0.2302], ["O", "8d", 0.2196, 0.1631, 0.5133]], "relaxed_in": "r²SCAN+U (U = 2.3 eV on Co)", "starting_structure": "a calculated one from the Alexandria database"}, "values": {"band_gap_eV": 2.53, "gap_type": "direct", "valence_top_at": "Γ", "conduction_bottom_at": "Γ", "least_direct_gap_eV": 2.53, "sizes_of_the_largest_moments_within_atomic_spheres_μB": {"Co": 3.14, "O": 0.1}}, "ground_state": {"method": "r²SCAN+U", "program": "dft", "energy_above_hull_meV_per_atom": 38, "band_gap_eV": 1.32, "magnetic_order": "antiferromagnetic", "kind_of_order_is_decided_in_this_method": false}, "notes_on_the_results": {"notes": ["The remaining notes are on the crystal's structure and ground state.", "Another structure of this formula, one built by analogy with a form of Fe₂S₃O₁₂, in space group P-1, lies 8 meV per atom below the crystal."]}, "run_times": {"this_property": ["HSE06 single point with band energies (68 atoms, 8 k-points, bands at 4 k-points, spin-polarised): 5.4 min on 32 vCPUs (Intel Xeon)."]}}